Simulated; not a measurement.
{"formula": "BaSO4", "space_group": "I4_1/amd", "property": "elastic stiffness", "method": {"name": "r²SCAN, from the stresses under small strains with the atoms relaxed, at 0 K", "program": "dft", "known_error": "In our tests of r²SCAN on semiconductors and insulators without moments, the bulk modulus was typically 6% from the measured one (167 crystals), and the shear modulus 4%, mostly too high (57)."}, "notes": ["The remaining notes are on the crystal's structure and ground state.", "The gap in r²SCAN is typically 20 to 30% too narrow, by our tests."], "caution": "Some of these results are doubtful; see the notes after them.", "values": {"bulk_modulus_GPa": null, "shear_modulus_GPa": null, "young_modulus_GPa": null, "poisson_ratio": null, "elastically_stable": null, "elastic_constants_GPa": null, "density_g_per_cm3": 4.48}, "measured": ["Measured on BaSO4 (orthorhombic, Pnma): density 4.5 g/cm³ (298 K).", "Measured on BaSO4 (barite, Pnma): density 4.472 g/cm³.", "Measured on BaSO4 (rhombic, Pnma): density 4.5 g/cm³."], "structure": {"origin_choice": 2, "cell": {"a": 5.131, "c": 13.144}, "sites": [["Ba", "4a", 0, 0.75, 0.125], ["S", "4b", 0, 0.25, 0.375], ["O", "16h", 0, 0.0112, 0.3118]], "relaxed_in": "r²SCAN", "starting_structure": "a calculated one from the Open Quantum Materials Database"}, "ground_state": {"method": "r²SCAN", "program": "dft", "energy_above_hull_meV_per_atom": 38, "magnetic_order": "none"}, "notes_on_the_results": {"notes": ["A strain of about 1% moves atoms by up to 0.30 Å, too far for the stresses to be taken as linear in it, so there are no reliable elastic constants. The crystal is very soft along that motion, or unstable. Atoms of the site O move furthest, one of them roughly along [201], under the strain ε₃ = −1%, ε₄ = −1.5%, ε₆ = −1.5% (x along a and y in the plane of a and b).", "A linear fit to the stresses all the same gives, in GPa, C₁₁ = 143, C₁₂ = 29.3, C₁₃ = 40.2, C₃₃ = 96.4, C₄₄ = 25.9, C₆₆ = −7.5 (atoms relaxed under strains of about 1%, x along a and y in the plane of a and b). By those the crystal would be mechanically unstable, but such a fit can't show that it is. These numbers may be far off, and don't count as results.", "The remaining notes are on the crystal's structure and ground state.", "The crystal's relaxation began in space group I4_1/a with 12 atoms in the primitive cell, and ended within 0.03 Å of the higher symmetry of space group I4_1/amd.", "The crystal lies 38 meV per atom above another structure of this formula, a measured one (COD 8107510) in space group Pnma."]}, "run_times": {"this_property": ["r²SCAN relaxation in a fixed cell for the elastic constants, 4 runs (12 atoms, 128 k-points): from 16 s (5 steps) to 47 s (9 steps) on 16 vCPUs (Intel Xeon), summing to 1.9 min."]}}